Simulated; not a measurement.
{"film": "amorphous Ga₂O₃", "defect": "one N in place of an O", "series": "N atoms in place of O in amorphous Ga₂O₃, from site to site", "method": "Plane-wave PAW DFT in our DFT code, at the one k-point (¼, ¼, ¼) and at the film's own fixed lattice. r²SCAN found the structures, with the middle of a smooth cutoff at 330 eV in the searches and then at 540 eV. HSE06, DD-PBE0 and HISS are single points at those structures, at 510 eV. DD-PBE0 has 1/ε∞ = 0.307 of exact exchange, by the film's calculated ε∞, and HISS is a double range-separated hybrid. An even number of electrons was relaxed without spin, and then tested for a lower magnetic state in r²SCAN, but not in the hybrids. \"HSE06, relaxed\" is no single point, but has each structure converged again in HSE06. At each charge DFT relaxed starting structures about the site. Where a first round of those gave a form of the wanted sort, with an even number of electrons, a learned potential proposed more. The lowest form of that sort was taken, which needn't be the lowest in the cell. Where hops were searched, it then settled, step by step, into any lower minimum that it reaches with its charge kept, either over less than 0.2 eV or, if that minimum is no hop away, by a way no higher than its lowest hop. The film wasn't annealed about it. At −1 it's the ion N³⁻ at the chosen O's site, or within 2.5 Å of it. At 0 that N has one hole, and at +1 it's bonded to a neighbouring O, wherever the two then lie. A lone N with two holes, or one that is bonded to several O, wasn't searched. A single hole counts as trapped if two atoms have at least 0.45 of its spin in r²SCAN, by Hirshfeld's moments. r²SCAN tends to spread a hole, and to distort the film too little about it. It may find none where a hybrid would, and the hybrids' single points may bind one too weakly. That, or a missed form, would make the correlation energy U too low. A formation energy has the Fermi level at the same method's conduction edge, counts N from ½N₂ and O from ½O₂ at rest, and has Kumagai and Oba's correction for a charge's images. A level (q/q′) is the Fermi level at which those charges' lowest forms tie. Unless they say otherwise, levels are counted from the same method's conduction edge in the perfect cell, with its atoms at rest, so a positive one is in the band. The valence edge is that cell's highest filled level, and a level under it means that the holes would rather be in the band. Two charges' forms may lie at different places, and what is calculated from both then includes the energy of that move. The edges are from a 2×2×2 mesh through Γ. Electrons that spread over more than a quarter of the atoms are the band's, and give no value. Atoms' charges and spins, lengths and harmonic wavenumbers are r²SCAN's, the last with all but the defect's own atoms held. A free energy adds the ideal gases, those atoms' modes and an O₂'s spin states, less the chosen O's three modes for each O of the film that those atoms include or replace, and no other change in the film's vibrations or edges. To see whether the glass itself had relaxed, each of r²SCAN's forms was undone and relaxed, which can miss a gain. A form one hop away wasn't, and may include one. It's the end of a hop that was recorded, and others may end lower. In, Ga and Zn count as bonded to O, F or N within 2.65, 2.35 and 2.5 Å, and to Cl within 0.35 more. Two anions are bonded within 2.1 Å, or 2.3 with Cl. A metal's count of O leaves out an added O₂. Its bond to O is broken or made if it passes that length by 0.15 Å on both sides. Coordinates are in Å from the middle of the defect's anions, or from the O that has most of a lone hole, as are a form's distances to the chosen site and to other forms. The film's change leaves out any atom that is added or taken out, with its bonds.", "film's_making": "The film is modelled by 8 cubic, periodic and stoichiometric cells of 180 atoms, with no surface and no hydrogen of their own. A learned potential cooled each from a melt, at 10 K/ps from 1,900 to 700 K, at no pressure. r²SCAN relaxed the cells to zero pressure, though a cube keeps a shear stress of about 1 GPa, and aged them: it put a vacancy (neutral, and +2) or a proton at each O, or a hydride beside each metal atom, relaxed, undid that and relaxed again, and kept any form that was over 0.04 eV lower with no O–O or metal–metal bond. A wider search can still find lower ones. A sputtered or ALD film isn't made so, and its structure may differ.", "known_errors": "At 30 sites of ten such defects in three compositions, r²SCAN's search was repeated with up to twice the starts and other random shakes. Of their 55 forms, 51 kept their energy within 0.05 eV. The other four differed by 0.3 to 0.5 eV (20 to 35% of r²SCAN's mean gap), two each way, so a search can miss a lower form. In cells four times as large, relaxed again in r²SCAN at the lower cutoff and with no new search, 55 formation energies moved by 0.13 eV, and 39 levels by 0.12 (root mean squares; both about 9% of that gap). Those of charged added O, of two holes and of two trapped electrons moved by up to 0.5. At the same structures, 16 r²SCAN levels differed in VASP by 0.04 eV, and 47 formation energies by 0.08 (root mean squares; 3 and 6% of that gap). From each method's conduction edge, 27 two-electron levels of added O, and of N, F or Cl in an O's place, lay on average 0.60 eV higher in r²SCAN than in the RPA with G₀W₀'s edge, and 0.42 higher in HSE06 (20 and 14% of G₀W₀'s gap). DD-PBE0's and HISS's differed from the RPA's by 2 and 4% of it (root mean squares).", "lab_check": "No energy or level of this defect in an amorphous film was compared with a measurement, so those and their trends with composition are unchecked. In crystals, the enthalpies of making Zn₃N₂, GaN and InN from their metals' oxides and N₂, with O₂ given off, were compared with measured ones, at 298 K and with r²SCAN's harmonic modes. HSE06's were 8% too low (0.39 eV for each N; a root mean square), which misses our bar of 0.2 eV, DD-PBE0's 8%, r²SCAN's 6% and HISS's 3%. HSE06's changes between metals were off by 22% of the measured changes, within our bar of 50%. In crystalline ZnO, the (0/−1) level's depth under the conduction edge was compared with a measured optical threshold. HSE06's was 45% too shallow (0.95 eV), which misses our bar of 0.3 eV, r²SCAN's 72%, DD-PBE0's 30% and HISS's 27%, though a threshold can overstate a level's depth. There HSE06 puts most of the neutral form's hole on N, as is observed. The level's change between oxides is unchecked. HSE06's gap of amorphous InGaZnO₄ is 21% under measured ones, and DD-PBE0's and HISS's are 8 to 9% over.", "cell": {"atoms": "Ga72 O108", "side_Å": 12.96, "film's_density_g/cm³": 5.26}, "site": "cell 8, site 156 (Ga3), an O that was chosen at random, apart from its cell's others", "that_O_in_the_perfect_film": {"its_metals_(and_how_many_O_each_has)": "Ga at 1.90 Å (4 O), Ga at 1.90 Å (4 O), Ga at 1.98 Å (5 O)", "Bader_charge_e": -1.35, "electron's_potential_energy_over_the_mean_at_O_eV": -0.13, "atoms_within_3.5_Å_of_it_xyz": "O 0.00 0.00 0.00; Ga -1.53 1.05 -0.40; Ga 0.91 -0.74 -1.50; Ga 0.64 -0.97 1.60; O 2.04 0.34 1.69; O -0.73 -2.35 1.07; Ga -1.67 -2.09 -0.51; O -2.58 -0.49 -0.75; O -0.29 -2.16 -1.74; O 0.40 0.48 -2.75; O 2.60 -1.00 -0.86; Ga 1.69 2.11 1.15; O -2.00 1.83 1.17; O 0.41 2.93 0.07; O -0.29 -0.44 3.16; Ga -1.53 0.98 2.77; Ga 3.38 0.10 0.42; O 0.00 2.28 2.59; O -1.91 2.45 -1.53"}, "cell's_gap_eV": {"r²SCAN": 2.52, "HSE06": 3.67, "DD-PBE0": 4.97, "HISS": 4.71, "HSE06, relaxed": 3.71}, "calculated_static_permittivity_in_the_correction": 11.1, "charges": [{"charge": "+1", "starting_structures": "33", "it_is": "N bonded to an O", "bonds": ["O–N at 1.494 Å"], "its_anions": [{"atom": "O", "its_metals_(and_how_many_O_each_has)": "Ga at 1.90 Å (4 O), Ga at 1.91 Å (4 O)", "Bader_charge_e": -0.94}, {"atom": "N", "its_metals_(and_how_many_O_each_has)": "Ga at 1.84 Å (3 O), Ga at 1.93 Å (3 O)", "Bader_charge_e": -0.86}], "from_the_chosen_site_Å": 2.28, "film's_change": {"furthest_move": "O by 1.12 Å", "move_over_0.5_Å": "3 O and 1 Ga", "bonds_broken": "4 Ga–O", "bonds_made": "2 Ga–O"}, "atoms_within_3.5_Å_xyz": "O -0.74 -0.09 0.00; N 0.74 0.09 0.00; Ga 1.29 -1.65 0.19; Ga -1.37 -0.39 -1.77; Ga 1.26 1.24 -1.47; Ga -1.79 0.57 1.47; O -0.08 0.58 -2.64; O -0.24 -2.74 0.56; O -2.33 2.05 0.58; O 0.23 2.36 2.21; O -2.69 -1.10 1.51; O 1.18 3.02 -0.90", "its_own_atoms'_wavenumbers_cm⁻¹": [864, 757, 587, 398, 356, 283], "highest_filled_Kohn–Sham_level,_where_it's_over_the_valence_edge_and_lies_at_the_defect,_from_the_conduction_edge_eV": {"r²SCAN": -2.14, "HSE06": -3.2, "DD-PBE0": -4.46, "HISS": -4.17, "HSE06, relaxed": -3.14}, "formation_energy_eV": {"r²SCAN": 6.69, "HSE06": 6.85, "DD-PBE0": 7.43, "HISS": 7.35, "HSE06, relaxed": 6.86}, "of_which_the_images'_correction_in_r²SCAN_eV": 0.12, "to_add_for_a_free_energy_eV": {"against": "1 bar of N₂ and 0.2 bar of O₂", "100 °C": -0.05}}, {"charge": "0", "starting_structures": "8, of which 1 shared their charge with a band, or had no bond to hold it", "its_anions": [{"atom": "N", "its_metals_(and_how_many_O_each_has)": "Ga at 1.94 Å (3 O), Ga at 1.95 Å (3 O), Ga at 1.97 Å (4 O)", "Bader_charge_e": -1.22, "spin": 0.75}], "atoms_with_at_least_0.1_of_the_hole's_spin": [{"atom": "N", "its_metals_(and_how_many_O_each_has)": "Ga at 1.94 Å (3 O), Ga at 1.95 Å (3 O), Ga at 1.97 Å (4 O)", "Bader_charge_e": -1.22, "spin": 0.75, "is_the_defect's_own_atom": true}], "from_the_chosen_site_Å": 0.04, "film's_change": {"furthest_move": "O by 0.08 Å"}, "atoms_within_3.5_Å_xyz": "N 0.00 0.00 0.00; Ga -1.55 1.09 -0.39; Ga 0.94 -0.73 -1.54; Ga 0.63 -0.94 1.61; O 2.05 0.40 1.63; O -0.76 -2.34 1.05; O -2.58 -0.48 -0.75; Ga -1.68 -2.10 -0.54; O -0.29 -2.14 -1.76; O 0.46 0.47 -2.83; O 0.41 2.94 0.04; O 2.67 -0.96 -0.93; Ga 1.74 2.19 1.12; O -2.03 1.89 1.17; O -0.29 -0.41 3.17; Ga -1.52 1.01 2.76; Ga 3.40 0.13 0.37; O 0.00 2.31 2.57; O -1.92 2.48 -1.54", "formation_energy_eV": {"r²SCAN": 4.51, "HSE06": 4.58, "DD-PBE0": 4.59, "HISS": 4.66, "HSE06, relaxed": 4.58}}, {"charge": "−1", "starting_structures": "25", "it_is": "a nitride ion", "its_anions": [{"atom": "N", "its_metals_(and_how_many_O_each_has)": "Ga at 1.90 Å (3 O), Ga at 1.92 Å (3 O), Ga at 1.96 Å (4 O), Ga at 2.15 Å (5 O)", "Bader_charge_e": -1.65}], "from_the_chosen_site_Å": 0.44, "film's_change": {"furthest_move": "O by 0.63 Å", "move_over_0.5_Å": "1 O", "bonds_broken": "1 Ga–O", "bonds_made": "2 Ga–O"}, "atoms_within_3.5_Å_xyz": "N 0.00 0.00 0.00; Ga 0.72 -0.91 -1.50; Ga -1.66 0.78 -0.54; Ga 0.39 -1.25 1.46; Ga 1.29 1.49 0.86; O 1.97 -0.16 1.76; O 0.24 2.77 -0.10; O 2.40 -1.42 -0.91; O -1.06 -2.60 0.95; O -2.68 -0.78 -1.02; O -2.29 1.62 0.97; O 0.30 0.10 -2.98; O -0.24 1.91 2.38; O -0.35 -2.46 -1.81; Ga -1.84 -2.41 -0.71; Ga -1.77 0.68 2.54; O 2.86 1.35 -0.31; O -0.57 -0.78 3.04; Ga 3.20 -0.36 0.41; O -2.05 2.17 -1.73", "its_own_atoms'_wavenumbers_cm⁻¹": [702, 631, 461], "highest_filled_Kohn–Sham_level,_where_it's_over_the_valence_edge_and_lies_at_the_defect,_from_the_conduction_edge_eV": {"r²SCAN": -2.11, "HSE06": -3.11, "DD-PBE0": -4.35, "HISS": -4.0, "HSE06, relaxed": -3.1}, "formation_energy_eV": {"r²SCAN": 3.11, "HSE06": 2.92, "DD-PBE0": 2.5, "HISS": 2.94, "HSE06, relaxed": 2.9}, "of_which_the_images'_correction_in_r²SCAN_eV": 0.12, "to_add_for_a_free_energy_eV": {"against": "1 bar of N₂ and 0.2 bar of O₂", "100 °C": -0.05}}], "between_the_charges'_forms_in_r²SCAN_Å": {"+1 and 0": 2.3, "+1 and −1": 2.4, "0 and −1": 0.4}, "levels_from_the_conduction_edge_eV": {"(+1/−1)": {"r²SCAN": -1.79, "HSE06": -1.96, "DD-PBE0": -2.47, "HISS": -2.2, "HSE06, relaxed": -1.98}, "(+1/0)": {"r²SCAN": -2.18, "HSE06": -2.27, "DD-PBE0": -2.84, "HISS": -2.69, "HSE06, relaxed": -2.29}, "(0/−1)": {"r²SCAN": -1.4, "HSE06": -1.66, "DD-PBE0": -2.09, "HISS": -1.72, "HSE06, relaxed": -1.68}}, "those_levels_over_the_valence_edge_eV": {"(+1/−1)": {"r²SCAN": 0.73, "HSE06": 1.71, "DD-PBE0": 2.51, "HISS": 2.51, "HSE06, relaxed": 1.72}, "(+1/0)": {"r²SCAN": 0.34, "HSE06": 1.4, "DD-PBE0": 2.13, "HISS": 2.03, "HSE06, relaxed": 1.42}, "(0/−1)": {"r²SCAN": 1.12, "HSE06": 2.02, "DD-PBE0": 2.88, "HISS": 2.99, "HSE06, relaxed": 2.02}}, "correlation_energy_U,_the_second_electron's_level_less_the_first's_eV": {"r²SCAN": 0.77, "HSE06": 0.62, "DD-PBE0": 0.75, "HISS": 0.96, "HSE06, relaxed": 0.6}, "stablest_of_these_charges_at_the_conduction_edge,_before_any_hop": {"r²SCAN": "−1", "HSE06": "−1", "DD-PBE0": "−1", "HISS": "−1", "HSE06, relaxed": "−1"}, "those_methods_agree_on_it": true, "formation_energy_of_this_site's_bare_vacancy,_before_any_settling_elsewhere,_by_charge_eV": {"+2": {"r²SCAN": 5.03, "HSE06": 5.37, "DD-PBE0": 6.52, "HISS": 6.46, "HSE06, relaxed": 5.41}, "0": {"r²SCAN": 4.36, "HSE06": 4.14, "DD-PBE0": 4.19, "HISS": 4.38, "HSE06, relaxed": 4.13}}, "energy_of_filling_it_from_½N₂,_with_electrons_at_the_conduction_edge_eV": {"from charge 0 to −1": {"r²SCAN": -1.25, "HSE06": -1.21, "DD-PBE0": -1.7, "HISS": -1.45, "HSE06, relaxed": -1.24}, "from charge +2 to −1": {"r²SCAN": -1.93, "HSE06": -2.45, "DD-PBE0": -4.02, "HISS": -3.53, "HSE06, relaxed": -2.52}}, "note_on_the_runs": "A run of rough relaxations has up to four, with the time of all and the steps of the longest.", "run_times": ["rough r²SCAN relaxations of a search, in our DFT code, 33 runs (180 atoms): 73 to 2,015 s each on 4 vCPUs (AMD EPYC, Intel Xeon).", "relaxations with a learned potential, and not DFT, 2 runs (180 atoms): 6 to 7 s each on one shared H100.", "r²SCAN relaxation and single point, in our DFT code, 5 runs (180 atoms): 205 to 447 s each on 8 vCPUs (AMD EPYC, Intel Xeon).", "single points in HSE06, DD-PBE0, HISS, with the search for lower states, in our DFT code, 3 runs (180 atoms): 42 to 85 s each on one H100.", "HSE06 relaxation and single point, in our DFT code, 3 runs (180 atoms): 29 to 46 s each on one H100.", "r²SCAN force constants by finite differences, in our DFT code, 3 runs (180 atoms): 308 to 675 s each on 8 vCPUs (AMD EPYC, Intel Xeon).", "the molecule N₂ in each method, with its modes, in our DFT code (2 atoms): 323 s on 8 vCPUs (Intel Xeon).", "the molecule O₂ in each method, in our DFT code (2 atoms): 46 s on one H200.", "rough r²SCAN relaxations of a search, in our DFT code (180 atoms): 46 s on 8 vCPUs (AMD EPYC).", "single points in HSE06, DD-PBE0, HISS, with the search for lower states, in our DFT code (180 atoms): 50 s on one H200.", "HSE06 relaxation and single point, in our DFT code (180 atoms): 30 s on one H200.", "single points in r²SCAN, HSE06, DD-PBE0, HISS, with the search for lower states, in our DFT code (180 atoms): 123 s on one H200.", "single points in HSE06, with the search for lower states, in our DFT code (180 atoms): 40 s on one H200."]}